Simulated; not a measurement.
{"formula": "Ni2PtIn", "space_group": "P4/mmm", "property": "magnetocrystalline anisotropy and orbital moments", "method": {"name": "r²SCAN with spin–orbit coupling, in the projected form, by second variation, summed by tetrahedra, without the spins' canting", "program": "dft", "known_error": "On 20 ferromagnetic metals in our tests, given their measured structures and orders, it had the measured easy direction for 16 and the anisotropy constant within a factor of two for 10, but another order can reverse its sign. r²SCAN has no unique form for spins that can tilt. On 60 random magnets with small cells, in the DFT code but with smearing, older PAW data and coarser k-meshes, the spin–orbit part in its multicollinear form, which we trust less, differed from the projected form's by a median of 21%, and had the other sign for 6."}, "notes": ["The anisotropy field is 2K/M, the magnetic hardness is √(K/μ₀M²), and the bound on the energy product is for a coercivity as large as that field.", "With so heavy an element, second variation can be a third off a self-consistent result.", "The anisotropy is for 0 K, and includes the dipolar energy. We haven't tested the orbital moments against measurements.", "The remaining notes are on the crystal's structure and ground state.", "r²SCAN can give a metal moments that are too large, or that the real one lacks, and can choose the wrong order."], "structure": {"cell": {"a": 3.867, "c": 3.731}, "sites": [["Ni", "2e", 0, 0.5, 0.5], ["Pt", "1a", 0, 0, 0], ["In", "1c", 0.5, 0.5, 0]], "relaxed_in": "r²SCAN", "starting_structure": "a calculated one from the Alexandria database"}, "values": {"anisotropy_constant_MJ_per_m3": 0.87, "anisotropy_energy_meV_per_magnetic_atom": 0.15, "easy_axis": "c", "direction_is_clear_of_the_k_point_error": true, "anisotropy_field_T": 11, "magnetic_hardness_parameter": 5.18, "bound_on_the_energy_product_kJ_per_m3": 8, "spin_magnetisation_T": 0.2, "orbital_moments_μB": {"spins along c": {"Ni": 0.032, "Pt": 0.018, "In": -0.001}, "spins along a": {"Ni": 0.013, "Pt": 0.043, "In": 0.002}}}, "ground_state": {"method": "r²SCAN", "program": "dft", "energy_above_hull_meV_per_atom": 85, "magnetic_order": "ferromagnetic"}, "notes_on_the_results": {"notes": ["Spin–orbit coupling is added to the collinear state by second variation. In r²SCAN the spin moments within atomic spheres are Ni 0.52, Pt 0.09 μB.", "The easy axis is c. Spins at right angles to it, along a, cost 0.151 meV per magnetic atom more, so K = 0.87 MJ/m³, to within about 0.10 from the k-points and how they are summed.", "In meV per magnetic atom, the energy along a less that along c is made of +0.179 from spin–orbit coupling in second variation with smearing, −0.027 from removing the smearing and −0.001 from the dipolar fields between the atoms (without a sample's shape). Half the change in each element's spin–orbit energy is Ni +0.113, Pt +0.150, In −0.040. That splits what two elements cause together equally between them, and would add up to the first part if second order were exact.", "Orbital moments are means over a site's atoms, projected on orthogonalised (Löwdin) atomic orbitals, in second variation, and positive where parallel to the atom's spin.", "The dipolar part is summed over the spin density of the run without spin–orbit coupling. It leaves out each atom's field on itself, taking an atom to be all the points that lie nearest to it.", "In its projected form, r²SCAN sees the spin density only along the direction that is being tested, so a tilt of the spins away from that direction has no exchange field. Symmetry lets the spins cant when they lie along some of these directions. The projected form leaves out the energy of that canting, which can exceed the whole anisotropy, and reverse its sign.", "The finest k-mesh has 18,522 points. The directions' energies are summed on it by tetrahedra, which have no smearing but converge more slowly with the k-mesh. The density, the spin and orbital moments and the elements' shares have a Gaussian smearing of 0.1 eV. The PAW data and the cutoff, of 627 eV, are the defaults of the DFT code."]}, "run_times": {"this_property": ["r²SCAN single point (4 atoms, 686 k-points, spin-polarised): 18 s on 4 vCPUs (Intel Xeon).", "NumPy and SciPy, dipolar sum over the spin density: 2 s on 4 vCPUs (Intel Xeon).", "r²SCAN single point with force-theorem magnetic anisotropy, continued from the converged state, 2 runs (4 atoms, 686 k-points, spin-polarised): 2.0 min (5,488-point k-mesh for the non-self-consistent bands) and 3.0 min (18,522-point k-mesh for the non-self-consistent bands) on 4 vCPUs (Intel Xeon).", "Together these used 21 vCPU-minutes."]}}